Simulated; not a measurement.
{"formula": "K2InTiBr6", "space_group": "P-1", "property": "refractive index and optical absorption", "method": {"name": "r²SCAN+U+rVV10 by independent particles, moved to HSE06's gap, without excitons, local fields, phonons or spin–orbit coupling", "program": "dft", "known_error": "We have no test on magnets, and in our tests on 54 other crystals with direct gaps over 1.2 eV, it missed the refractive index measured below the gap by 3% on average."}, "notes": ["In a magnet one shift for all transitions is crude, and those within an ion's own shell, which colour many such crystals, are missing.", "Spin–orbit coupling, which is left out, may change the gap and this spectrum.", "HSE06 can hold up moments and open a false gap in a compound that is really a metal, as many with one d electron or a mixed valence are.", "The onsets share the error of HSE06's gap. In our tests on 44 magnetic insulators of 3d metals, HSE06 missed the measured gap, mostly an edge of absorption, by 0.7 eV on average, and was usually too wide.", "The remaining notes are on the crystal's structure and ground state.", "In our tests on five chlorides and bromides, the gap in r²SCAN with a U was up to 1.5 eV too narrow.", "r²SCAN+U+rVV10 can choose the wrong magnetic order, or give one to a crystal that really has none.", "A U can give moments to a compound with one d electron that really has none, as it does the metal SrVO₃, and VO₂, whose ions really pair.", "With a U, an order of the d orbitals can distort a crystal far more than it really does."], "caution": "The crystal's structure or ground state is in some doubt; see the notes after the results.", "structure": {"cell": {"a": 7.296, "b": 7.447, "c": 7.868, "alpha": 64.76, "beta": 64.06, "gamma": 64.88}, "sites": [["K", "2i", 0.2703, 0.2378, 0.2681], ["In", "1a", 0, 0, 0], ["Ti", "1h", 0.5, 0.5, 0.5], ["Br", "2i", 0.1683, 0.3734, 0.6718], ["Br", "2i", 0.2832, 0.8161, 0.6435], ["Br", "2i", 0.3832, 0.7241, 0.1805]], "relaxed_in": "r²SCAN+U+rVV10 (U = 1.4 eV on Ti)", "starting_structure": "a calculated one from the Alexandria database"}, "values": {"refractive_index_at_long_wavelengths": 1.99, "electronic_permittivity": 3.96, "refractive_index_at_589_nm": 2.18, "refractive_index_at_589_nm_by_polarisation": {"at 18° from b": 2.14, "at 20° from a": 2.2, "at 45° from c": 2.2}, "birefringence_at_long_wavelengths": 0.052, "birefringence_at_589_nm": 0.066, "abbe_number": null, "onset_of_direct_absorption_at_1_per_μm_eV": 2.39, "onset_above_band_gap_eV": 0.07, "onset_of_direct_absorption_at_10_per_μm_eV": 2.5, "direct_absorption_at_589_nm_per_μm": 0, "efficiency_of_an_ideal_solar_cell_0.5_μm_thick_by_direct_absorption_percent": 13.9}, "ground_state": {"method": "r²SCAN+U+rVV10", "program": "dft", "energy_above_hull_meV_per_atom": 39, "magnetic_order": "antiferromagnetic", "kind_of_order_is_decided_in_this_method": false}, "notes_on_the_results": {"notes": ["Every transition is moved up by 0.73 eV, which makes the least direct gap 2.36 eV, as in HSE06. The band gap in HSE06 is 2.31 eV, and without phonons nothing is absorbed between the two.", "The transition across r²SCAN+U+rVV10's least direct gap is weak: its Kane energy 2|p|²/m is 0.42 eV, as a mean over polarisations. The first transition at that point whose mean Kane energy is 1 eV or more lies 1.43 eV higher.", "The polarisations' onsets lie close together: their spread, from where one reaches 1 per μm to where all do, is 0.07 eV.", "Up to 9 eV, the mean ε₂, smoothed by 0.1 eV, has 6 peaks, of which the lowest in energy and the most prominent are 1.9 at 2.6 eV, 2.2 at 3.3 eV, 2.8 at 4.0 eV and 3.4 at 5.6 eV.", "The mean index rises by 0.1994 from 656 to 486 nm, for an Abbe number of 5.9, which doesn't count, since the crystal absorbs at or near those wavelengths.", "Sunlight (AM1.5G) offers 8.8 mA/cm² above the band gap of 2.31 eV, of which a film 500 nm thick on a mirror, with no reflection at its front, absorbs 7.5 by direct transitions. With only the radiative loss of a perfect absorber with that gap, a film's efficiency would be 13.9%.", "The remaining notes are on the crystal's structure and ground state.", "The crystal's relaxation began in space group R3 with 10 atoms in the primitive cell, and didn't keep that symmetry.", "The magnetic order is undecided, since the lowest states are too close to rank with confidence. The spins lie 7.3 Å or more apart and hardly couple, so they would be paramagnetic at all but the lowest temperatures."]}, "run_times": {"this_property": ["HSE06 single point with band energies (20 atoms, 18 k-points, bands at 8 k-points, spin-polarised): 2.7 min on 32 vCPUs (Intel Xeon).", "r²SCAN+U+rVV10 single point with independent-particle optics (20 atoms, 72 k-points, 209 bands, k·p interpolation between the k-points, spin-polarised): 4.0 min on 16 vCPUs (Intel Xeon).", "r²SCAN+U+rVV10 single point with independent-particle optics (20 atoms, 72 k-points, 1 k-point for the optics, 50 empty bands, spin-polarised): 2.5 min on 16 vCPUs (Intel Xeon).", "Together these used 3.2 vCPU-hours."]}}